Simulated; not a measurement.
{"formula": "CuScZrS4", "space_group": "Imma", "property": "electronic permittivity and Born charges", "method": {"name": "HSE06 perturbation theory, with the ions held, on the structure from r²SCAN", "program": "dft", "known_error": "In our tests of HSE06 on 19 crystals without moments, the electronic permittivity was typically 2% from the measured one, and at worst 35% too low."}, "notes": ["The indices and the reflectance, at normal incidence, hold well below the gap and above the vibrations, and the polarisability is by Clausius and Mossotti's relation. A single permittivity is a mean over directions, and the single index and the reflectance follow from the mean electronic permittivity. The principal indices are listed lowest first, and the birefringence is their spread.", "Tensors have x along a and y in the plane of a and b, and a Born tensor is that of the atom at its site's listed position, with a row for each direction of the field. An element's sites are numbered in the structure's order.", "The structure's stability wasn't tested in HSE06.", "The remaining notes are on the crystal's structure and ground state.", "r²SCAN puts Cu's and Ag's filled d levels too high, so such a compound's gap is typically 0.6 to 1.1 eV too narrow, and can close."], "caution": "Some of these results are doubtful; see the notes after them.", "structure": {"cell": {"a": 7.38, "b": 7.361, "c": 10.428}, "sites": [["Cu", "4e", 0, 0.25, 0.6207], ["Sc", "4a", 0, 0, 0], ["Zr", "4c", 0.25, 0.25, 0.25], ["S", "8h", 0, 0.0054, 0.2487], ["S", "8i", 0.2435, 0.25, 0.0048]], "relaxed_in": "r²SCAN", "starting_structure": "a calculated one from the Alexandria database"}, "values": {"electronic_permittivity": 8.21, "refractive_index": 2.87, "principal_refractive_indices": [2.855, 2.871, 2.871], "birefringence": 0.016, "reflectance_below_the_gap": 0.233, "electronic_polarisability_Å3_per_formula_unit": 23.9, "electronic_permittivity_tensor": [[8.24, 0, 0], [0, 8.15, 0], [0, 0, 8.24]], "born_charges_e": [{"site": "Cu", "mean": 0.95, "tensor": [[0.93, 0, 0], [0, 0.97, 0], [0, 0, 0.96]]}, {"site": "Sc", "mean": 3.56, "tensor": [[3.13, 0, 0], [0, 4.08, 1.19], [0, 1.46, 3.46]]}, {"site": "Zr", "mean": 5.54, "tensor": [[6.69, 0, 0.93], [0, 4.3, 0], [0.66, 0, 5.64]]}, {"site": "S1", "mean": -2.58, "tensor": [[-3.23, 0, 0], [0, -2.43, -0.32], [0, -0.13, -2.07]]}, {"site": "S2", "mean": -2.45, "tensor": [[-2.15, 0, -0.22], [0, -2.24, 0], [-0.41, 0, -2.95]]}]}, "ground_state": {"method": "r²SCAN", "program": "dft", "energy_above_hull_meV_per_atom": 0, "magnetic_order": "none"}, "notes_on_the_results": {"notes": ["The DFT code puts the error of ε∞ from its k-points at 0.24, or 2.9% of its mean, which is within the 5% that we allow.", "Where the gap without exact exchange is narrow or closed, as it is here, HSE06's electronic permittivity can be far off."]}, "run_times": {"this_property": ["HSE06 single point (14 atoms, 3×3×3 k-mesh): 11 s on 16 vCPUs (AMD EPYC).", "HSE06 DFPT permittivity and Born charges with their ground state (14 atoms, 3×3×3 k-mesh, 6×6×6 k-mesh for the field's response in a reduced basis, 2×2×2 k-mesh for the exact exchange in that response): 47 min on 32 vCPUs (Intel Xeon).", "Together these used 25 vCPU-hours."]}}